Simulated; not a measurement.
{"formula": "TiPt6Sb", "space_group": "P4/mmm", "property": "Mössbauer parameters", "of": {"nucleus": "121Sb"}, "method": {"name": "r²SCAN", "program": "dft", "known_error": "In our tests its isomer shifts missed 16 measured ones by 0.5 mm/s on average, and its quadrupole couplings missed 83 measured ones of various elements, three of them Sb's, by 10% in the median."}, "notes": ["The parameters are for atoms at rest. Velocities are for the γ ray of 37.13 keV. The coupling is eQVzz, for the ground level's tabulated quadrupole moment Q of −543 mb (Stone, IAEA, INDC(NDS)-0833, 2021).", "The isomer shift is against InSb, from the density at the nucleus by a straight line that is fitted to the measured shifts of 16 sites. In our tests that line put InSb itself at +0.47 mm/s, and not at zero. How well it ranks similar crystals hasn't been tested.", "Spin–orbit coupling is left out, which can move the gradients at and beside Pt and Sb. In our tests it moved some heavy elements' by next to nothing, and Bi's in Bi₂Se₃ by over half."], "structure": {"cell": {"a": 3.968, "c": 8.071}, "sites": [["Ti", "1a", 0, 0, 0], ["Pt", "1c", 0.5, 0.5, 0], ["Pt", "1d", 0.5, 0.5, 0.5], ["Pt", "4i", 0, 0.5, 0.2351], ["Sb", "1b", 0, 0, 0.5]], "relaxed_in": "r²SCAN", "starting_structure": "a calculated one from the Alexandria database"}, "values": {"sites": {"Sb": {"isomer_shift_mm_per_s": 0.99, "quadrupole_coupling_mm_per_s": -1.15, "Vzz_1e21_V_per_m2": 2.63, "asymmetry": 0, "Vzz_axis": "along c"}}}, "ground_state": {"method": "r²SCAN", "program": "dft", "energy_above_hull_meV_per_atom": 80, "magnetic_order": "none"}, "notes_on_the_results": {"notes": ["By Löwdin's projections, Sb's valence shell holds 1.67 s and 3.23 p electrons, of which the p orbital along the axis of Vzz holds 1.08 electrons, and the two across it 1.07 each on average. These counts move charge from anions to cations, so they compare only between sites with like neighbours, and to about 0.03 electron. In our tests an imbalance of under 0.2 electron followed the gradient poorly. In a few test crystals an s electron was worth about −19 mm/s of shift, and a p electron +1."]}, "run_times": {"this_property": ["r²SCAN single point with electric field gradients (8 atoms, 3,150 k-points): 15 s on 16 vCPUs (AMD EPYC).", "r²SCAN single point with electric field gradients (8 atoms, 1,440 k-points): 26 s on 4 vCPUs (AMD EPYC).", "r²SCAN single point (8 atoms, 648 k-points): 16 s on 4 vCPUs (AMD EPYC).", "Together these used 6.8 vCPU-minutes."]}}